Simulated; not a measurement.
{"formula": "AgMgGaF6", "space_group": "P-31c", "property": "Bader charges", "method": {"name": "r²SCAN, with Bader's analysis of the density", "program": "our DFT code", "known_error": "In our tests on over 100 crystals, our DFT code's and VASP's mean charges of an element differed by 0.01 e in the median, and by about 0.3 e at most, in perchlorates, where our DFT code's match a calculation with all the electrons."}, "notes": ["A Bader charge is not an oxidation state: in a salt it's usually smaller, and in an alloy it also counts how the atoms share the space.", "Our own script averages the atoms' charges, and gives any maximum of the density on a bond between two like atoms of a non-metal or metalloid to those atoms.", "The remaining notes are on the crystal's structure and ground state.", "r²SCAN puts Cu's and Ag's filled d levels too high, so such a compound's gap is typically 1 to 2 eV too narrow, and can close."], "values": {"mean_charges_e": {"Ag": 0.84, "Mg": 1.79, "Ga": 2.19, "F": -0.8}, "mean_basin_volumes_Å3": {"Ag": 20.3, "Mg": 4.5, "Ga": 6.5, "F": 14.8}}, "structure": {"cell": {"a": 5.202, "c": 10.284}, "sites": [["Ag", "2b", 0, 0, 0], ["Mg", "2c", "1/3", "2/3", 0.25], ["Ga", "2d", "2/3", "1/3", 0.25], ["F", "12i", 0.0132, 0.3806, 0.6482]], "relaxed_in": "r²SCAN", "starting_structure": "a calculated one from the Alexandria database"}, "ground_state": {"method": "r²SCAN", "program": "our DFT code", "energy_above_hull_meV_per_atom": 28, "magnetic_order": "none"}, "run_times": {"this_property": ["Our DFT code, r²SCAN single point with Bader charges (18 atoms, 196 k-points): 18 s on 4 vCPUs (AMD EPYC)."]}}